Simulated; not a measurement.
{"formula": "TiV2B4", "space_group": "Immm", "property": "optical response and colour of a metal", "method": {"name": "r²SCAN", "program": "dft", "known_error": "In our tests on 21 metals, its reflectance near 633 nm missed the measured one by 4 percentage points in the median, but by 19 to 28 in copper, TiN and AuAl₂, and in an earlier test by 38 in VN."}, "notes": ["The spectrum is that of independent particles, without local fields or spin–orbit coupling. The free electrons' damping isn't calculated, but taken as 0.1 eV. The transitions between bands are smeared by 0.1 eV, and their lifetimes, which would smooth peaks and dips, are left out.", "A reflectance is a flat surface's at normal incidence, and the colour is that of its mirror reflection in daylight. They and ε are means over polarisations. The film is free-standing and has that mean ε, and the sunlight is AM1.5G. The sphere is far smaller than the wavelength, and a value for a range is a mean over photon energy.", "The lowest plasmon is taken as the first energy at which ε₁ rises through zero with an ε₂ under 2, or under 5 if that zero is sharp. The strongest peak of energy loss can lie far higher. Over 8 eV ε₁ often grazes zero, so the plasmon can be many eV wide, and another zero could have counted. Its energy hasn't been tested against measurement."], "structure": {"cell": {"a": 2.99, "b": 3.097, "c": 13.251}, "sites": [["Ti", "2a", 0, 0, 0], ["V", "4j", 0.5, 0, 0.1882], ["B", "4i", 0, 0, 0.4335], ["B", "4j", 0.5, 0, 0.3623]], "relaxed_in": "r²SCAN", "starting_structure": "a calculated one from the Alexandria database"}, "values": {"unscreened_plasma_energy_of_free_electrons_eV": 3.38, "least_unscreened_plasma_energy_over_polarisations_eV": 3.25, "polarisation_of_plasmon_and_onset": "none, as they are those of the mean ε", "lowest_plasmon_eV": 23.97, "interband_onset_eV": null, "reflectance_percent": {"450 nm": 48, "550 nm": 52, "633 nm": 54, "650 nm": 55}, "permittivity_at_633_nm": {"ε1": 1.1, "ε2": 21}, "interband_ε2": {"0.5 eV": 70, "0.75 eV": 52, "1 eV": 41, "1.25 eV": 31, "1.5 eV": 30, "2 eV": 21, "3 eV": 16, "5 eV": 10}, "colour_CIELAB": {"L*": 77, "a*": 1, "b*": 3, "C*": 3}, "sunlight_absorbed_by_an_opaque_piece_percent": 43, "daylight_through_a_10_nm_film_percent": 23, "width_of_hyperbolic_range_eV": 0.0, "absorption_of_a_small_sphere_in_water_um2_per_um3": {"400 to 700 nm": 13, "700 to 1350 nm": 4.6}, "mean_interband_ε2_from_800_to_2500_nm": 42}, "ground_state": {"method": "r²SCAN", "program": "dft", "energy_above_hull_meV_per_atom": 22, "magnetic_order": "none"}, "notes_on_the_results": {"notes": ["The free electrons' plasma energy is 3.38 eV (3.6 along a, 3.3 along b and 3.3 along c). The mean ε₁ first rises through zero at 1.17 eV, but with an ε₂ of 33 that is too damped to count as a plasmon. The lowest zero that is sharp, or has little loss, is the plasmon at 23.97 eV.", "The mean ε₂ of the transitions between bands is already over 1 at 0.3 eV, the lowest energy that is looked at, so no onset is given. A clear window, in which it stays under 1 just above the plasmon, is looked for only where the plasmon lies under 5 eV.", "At 633 nm, depending on the polarisation, it reflects 52% along a, 56% along b and 53% along c, a contrast of 3 points by the unrounded values.", "The absorption of a small sphere of it in water has no strong, clear peak between 0.5 and 5 eV, but rises to 49 μm² per μm³ by 5 eV. The sphere's plasmon needs ε₁ near −3.5 and a small ε₂.", "From 0.48 eV to 1.40 eV, ε₁ is negative for one polarisation and positive for another, and that is the widest of several such stretches. But to count as hyperbolic it has to be larger in size than ε₂ in both, and no such range is 0.05 eV wide. Within that stretch it comes nearest at 1.13 eV, where ε is −6.3 + 32i along a, 6.9 + 34i along b and −3.8 + 38i along c."]}, "run_times": {"this_property": ["r²SCAN single point with independent-particle optics (7 atoms, 1,125 k-points, 38 empty bands): 7.5 min on 4 vCPUs (AMD EPYC)."]}}